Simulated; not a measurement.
{"property": "binding of a point defect to a dislocation", "host": "GaAs", "host_structure": "zinc-blende", "dislocation": "90° Shockley partial", "burgers_vector": "1/6⟨112⟩, 2.31 Å long", "line": "⟨110⟩", "glide_plane": "{111}", "core": "As core", "form": "glide set, with the double-period reconstruction", "defect": "interstitial F", "series": ["Interstitials at the 90° Shockley partial (As core; double period) in GaAs, by defect", "Interstitial F at the dislocations of GaAs, by dislocation"], "definition": "The defect's energy in the perfect crystal less that at its best place found at the core, each over the same cell without it, so that a positive value means attraction. The defect is defined by the atoms added and removed, and may take any shape. The main value has the Fermi level at the middle of each method's own gap, and on each side the charge that HSE06 makes stable there, among those found. The cores' own bands keep their filling.", "cell": "A periodic cell of 576 atoms, 16.0 Å long along the line, has two straight dislocations of opposite sign, joined by a ribbon of intrinsic stacking fault. Each lies 20 Å from the nearest other, and the cell was strained to cancel its mean stress, except along the line. The two cores are chemically unlike, and can carry opposite charges, which shifts each one's electrostatic potential. One dislocation takes the defect.", "method": "Plane-wave PAW DFT in our DFT code, at 0 K, with no vibrations or spin–orbit coupling. Every run has a cutoff of 330 eV (the middle of its fade, and below the program's default for many elements), with our DFT code's larger frozen core for As, and Gaussian smearing of 0.01 eV. r²SCAN relaxed the structures, at its own lattice. The values in HSE06 and a dielectric-dependent r²SCAN hybrid (8.6% exact exchange, which is 1/ε∞ in r²SCAN) are single points on those. Each supercell's energy follows our DFT code's search for lower electronic states, magnetic ones included. The reference is a perfect supercell of 576 atoms with the same length along the line. Forces are under 0.02 eV/Å, at the k-point (¼, ¼, ¼). Charged cells have Kumagai and Oba's correction, with r²SCAN's static permittivity (a mean of 13.7), and the two cells are aligned by the potential at the atoms farthest from the cores. A charge counts only where our own test finds its carriers bound to the defect, and not spread through the cell or along a core. A carrier that only a hybrid's own relaxation would trap is missed.", "search": "At the core the learned potential PET-MAD made 96 relaxations, from unlike hollows and other places and from random leaps. At each charge of the main search another learned potential relaxed 76 starts. DFT relaxed 16 structures: the lowest of those, and at other charges its own lowest and some with a bond opened. The perfect crystal was searched likewise, with 8 in DFT.", "known_errors": "This kind of calculation missed its small check against measurements. In Si, r²SCAN binds neutral O 44% and neutral B 90% more strongly than measured, and neutral Au 53% more weakly, though measurements average over sites. A weaker check of sites, mostly against images of nitride alloys, passed with 9 of 10: in eight cases in GaN, AlN and diamond (four from one experiment) r²SCAN puts the solute on the observed side of the core, as its size alone would, and in GaN it picks the dislocation that gathers more Al, but not the one that gathers more Mg. Binding energies in other hosts, and the charge levels, are unchecked. In 15 repeats, a cell with 1.8 times the atoms changed r²SCAN's binding by 0.025 eV (3%) on average, and by up to 0.08 eV (20%) for a charged dopant in GaAs. In 5, a longer line changed it by 0.016 eV (1%) on average. In 29 random cases, two searches from different seeds, one twice as wide and neither with exchanges of atoms, gave main values within 0.05 eV in 25. For a vacancy and an interstitial in SiC they differed by 0.6 and 0.7 eV (19 and 66%). In 6 cases the energy at some charge differed by over 0.1 eV, so the other charges and the levels are less sure. On 67 bindings in 14 semiconductors, r²SCAN in VASP differed by 0.024 eV (2%) on average, and at most by 0.18 eV (43%), for Cu in InP. That leaves out five in which VASP ended in another spin state, and those in which it gave no value. In 58 tests of r²SCAN, PBEsol and RPBE on small cells, these settings gave forces within 0.5% of those at 600 eV with the default cores.", "doubts": ["A charged defect's binding here includes the electrostatic potential of a charged line, which depends on the distance to the other core, and in a real crystal on its screening."], "charge": {"at_the_core": -1, "in_the_perfect_crystal": -1}, "binding_energy_eV": {"r²SCAN": 0.97, "HSE06": 1.0, "dielectric-dependent r²SCAN hybrid": 1.0}, "agreement": "All find attraction. They span 0.03 eV, or 3% of their mean size.", "by_charge": {"+1": {"r²SCAN at the core": "leaves holes in a band", "r²SCAN in the perfect crystal": "1 As + 1 Ga at 1.87–1.95 Å, 0.0 μB, and metastable, as freeing carriers to a band gains 0.08 eV"}, "0": {"r²SCAN at the core": "leaves holes in a band", "r²SCAN in the perfect crystal": "leaves holes in a band"}, "−1": {"r²SCAN at the core": "2 Ga at 1.99–2.19 Å, 0.0 μB", "r²SCAN in the perfect crystal": "4 Ga at 2.30–2.33 Å, 0.0 μB", "binding_eV": {"r²SCAN": 0.97, "HSE06": 1.0}}, "−2": {"r²SCAN at the core": "2 Ga at 1.94–2.35 Å, 1.0 μB, but not stable while the clean core is neutral, so the core itself may hold these carriers", "r²SCAN in the perfect crystal": "not calculated"}, "−3": {"r²SCAN at the core": "1 Ga at 1.82 Å, 0.0 μB, but not stable while the clean core is neutral, so the core itself may hold these carriers", "r²SCAN in the perfect crystal": "not calculated"}}, "charge_levels": {"about": "Transitions between the charges that count, in eV above the perfect crystal's valence edge, so with no shallow, hydrogen-like ones. HSE06 has only the charges that r²SCAN makes stable in or near its gap, at the core or in the crystal. The core's are given only within the window in which the clean core stays neutral, as judged by the clean array's bands and by opening a bond to trap two carriers. Here it's narrowed by a deeper trap, which separate runs found by relaxing a guest's charged form without the guest.", "r²SCAN": {"crystal's_gap": 0.96, "in_the_perfect_crystal": "none found", "window": [0.2, 0.51], "at_the_core": "none found", "binding_eV_with_the_Fermi_level_at_the_window's_ends": [0.97, 0.97]}, "HSE06": {"crystal's_gap": 1.36, "in_the_perfect_crystal": {"+1/−1": 0.23}, "window": [0.25, 0.78], "at_the_core": "none found", "binding_eV_with_the_Fermi_level_at_the_window's_ends": [1.0, 1.0]}}, "by_place": {"about": "r²SCAN's binding at each unlike place that it relaxed, with the charge −1 there and in the perfect crystal.", "columns": ["x from the core's middle (Å)", "y", "the clean site's volume (% over the crystal's)", "nearest atoms", "binding (eV)"], "rows": [[1.6, 0.9, 4.4, "2 Ga at 1.99–2.19 Å", 0.97], [-1.2, 0.8, 4.1, "2 Ga at 1.99–2.22 Å", 0.94], [1.6, -1.5, -0.2, "1 Ga at 1.92 Å", 0.81], [-0.1, -0.8, 1.9, "1 Ga at 1.83 Å", 0.27]]}, "structures_in_r²SCAN": {"about": "Of the main states. Atoms are given in Å from the guest, with z along the line, and at the core y normal to {111}. The crystal's nearest neighbours are 2.45 Å apart. An interstitial's clean site is the six nearest atoms of the clean cell. A Löwdin charge depends on its basis, and suits only a comparison of the two places.", "clean_core": {"period_ang": 8.02, "in_8.02_ang_of_line": {"rings_of_3_4_5_or_7_atoms": {"5": 4, "7": 8}, "atoms_without_their_four_usual_neighbours": {"As bonded to 1 As and 3 Ga": 4}}, "shortest_and_longest_bonds_ang": {"Ga–As": [2.39, 2.58], "As–As": [2.51, 2.51]}, "least_and_greatest_bond_angle_deg": [94, 133]}, "at_the_core": {"ang_from_the_core's_middle": 1.8, "side": "away from the extra half-plane (stretched)", "clean_site's_Voronoi_volume_percent_over_the_crystal's": 4.4, "electron's_potential_energy_at_the_clean_site_over_the_far_atoms'_eV": -0.52, "nearest_atoms": "2 Ga at 1.99–2.19 Å", "host_atoms_that_moved_over_0.3_bonds": 0, "Lowdin_charge_e": -0.51, "moment_added_to_the_cell_muB": 0.0, "charge_correction_eV": 0.05, "atoms": ["F 0.00 0.00 0.00", "Ga 1.97 -0.31 0.09", "Ga -1.87 -0.35 -1.09", "As -2.07 -1.47 1.18", "Ga -0.58 -0.41 2.79", "As -1.45 2.03 -1.60", "As 1.65 -1.51 -2.06", "As 1.65 -1.32 2.27", "As 2.28 2.10 0.28", "As -0.67 -1.44 -2.96", "As -1.22 1.99 2.46", "Ga 0.99 2.80 -1.69", "Ga -2.55 2.80 0.44", "Ga 1.09 2.88 2.33", "Ga -1.49 -3.85 0.59"]}, "in_the_perfect_crystal": {"nearest_atoms": "4 Ga at 2.30–2.33 Å", "host_atoms_that_moved_over_0.3_bonds": 0, "Lowdin_charge_e": -0.52, "moment_added_to_the_cell_muB": 0.0, "charge_correction_eV": 0.06, "atoms": ["F 0.00 0.00 0.00", "Ga -2.17 -0.77 0.00", "Ga 0.01 2.32 0.00", "Ga 1.10 -0.78 -1.90", "Ga 1.10 -0.78 1.90", "As -2.37 1.68 0.00", "As -1.18 -1.68 -2.06", "As -1.18 -1.68 2.06", "As 1.20 1.68 -2.05", "As 1.20 1.68 2.06", "As 2.38 -1.68 0.00"]}}, "run_times": ["r²SCAN relaxation of the host alone in the dipole's cell, with a search for lower electronic states, in our DFT code (576 atoms): 49 s on one H100.", "a search of a defect's sites and shapes, with the learned potential PET-MAD, 2 runs (576 atoms): 275 to 370 s each on 16 vCPUs (AMD EPYC).", "r²SCAN relaxation of the defect in the dipole's cell, with a search for lower electronic states, in our DFT code, 16 runs (577 atoms): 51 to 122 s each on one H100.", "relaxations with a learned potential, and not DFT, 10 runs (577 atoms): 7 to 14 s each on one shared H100.", "r²SCAN relaxation of the host after the guest has left, in the dipole's cell, with a search for lower electronic states, in our DFT code (576 atoms): 78 s on one H100.", "HSE06 single point of the defect in the dipole's cell, with a search for lower electronic states, in our DFT code, 2 runs (577 atoms): 111 to 113 s each on one H100.", "HSE06 single point of the host alone in the dipole's cell, with a search for lower electronic states, in our DFT code (576 atoms): 87 s on one H200.", "r²SCAN relaxation of carriers that the clean core traps, in the dipole's cell, with a search for lower electronic states, in our DFT code, 2 runs (576 atoms): 57 to 72 s each on one H200.", "HSE06 single point of carriers that the clean core traps, in the dipole's cell, with a search for lower electronic states, in our DFT code (576 atoms): 92 s on one H200.", "dielectric-dependent r²SCAN hybrid single point of the defect in the dipole's cell, with a search for lower electronic states, in our DFT code (577 atoms): 136 s on one H100.", "dielectric-dependent r²SCAN hybrid single point of the host alone in the dipole's cell, with a search for lower electronic states, in our DFT code (576 atoms): 120 s on one H200.", "r²SCAN relaxation of the host alone in the perfect supercell, with a search for lower electronic states, in our DFT code (576 atoms): 41 s on one H100.", "r²SCAN relaxation of the defect in the perfect supercell, with a search for lower electronic states, in our DFT code, 8 runs (577 atoms): 47 to 129 s each on one H100.", "HSE06 single point of the defect in the perfect supercell, with a search for lower electronic states, in our DFT code, 2 runs (577 atoms): 102 to 110 s each on one H100.", "HSE06 single point of the host alone in the perfect supercell, with a search for lower electronic states, in our DFT code (576 atoms): 87 s on one H200.", "dielectric-dependent r²SCAN hybrid single point of the defect in the perfect supercell, with a search for lower electronic states, in our DFT code (577 atoms): 133 s on one H100.", "dielectric-dependent r²SCAN hybrid single point of the host alone in the perfect supercell, with a search for lower electronic states, in our DFT code (576 atoms): 114 s on one H200."]}